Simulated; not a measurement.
{"subject": "A step of wet etching: the B–O bond of BF₂–OSi(OH)₃, attacked in water by HF, with 3 further water molecules", "context": "The cluster is a free molecule that stands for one site of borosilicate glass, with no lattice to hold it. The etchant is met in dilute HF. Clusters and etchants are crossed systematically, so this needn't be a workable etch, and one step's rate isn't a film's etch rate.", "cluster_smiles": "O[Si](O)(O)[O:2][B:1](F)F", "etchant_smiles": "[FH:3]", "numbered_atoms": "1 is the centre, 2 leaves it, and 3 or an atom like it attacks. Protons on N, O, S and halogens are free to move, so the names are of the starting forms.", "total_charge": 0, "method": {"search": "A learned potential (OrbMol-v2), with a correction for the solvent that we fitted to DFT, searched at random for the complexes, intermediates and saddles, with protons passing directly or by way of the other molecules. It kept only paths on which the named etchant breaks the named bond, though a water may bind the centre too, and which leave the cluster's other bonds whole. So an attack by another of the molecules, on another bond or on a capping group may be faster. Most of that search ran on a quicker network that we taught to copy the potential, which then refined the lowest. All structures are closed shells, so no path by way of radicals, or of the solid's own electrons and holes, was searched.", "structures_and_vibrations": "B3LYP-D4 in PySCF, in a C-PCM continuum of water with SMD's radii (but at least 2 Å for metals), then converged the lowest candidates, followed each saddle downhill to both its ends by relaxations in short steps, and gave the vibrations, by differences of its forces. Its basis is def2-SVP on H to F, and def2-TZVP on heavier atoms without the main groups' f functions, with diffuse functions on N, chalcogens and halogens. Every structure, vibration and energy here is from DFT or beyond. ", "energies": "Final energies are single points by PySCF, in the def2-TZVPD basis with density fitting, in SMD's continuum of water at 25 °C, with SMD18's radii for Br and I and at least 2 Å for each metal. Elements past Kr have def2's scalar-relativistic core potentials, and there is no other relativity, no spin–orbit coupling and no counterpoise correction. The second continuum is C-PCM, with 1.2 times the van der Waals radii (1.32 Å for H, and at least 2.4 Å for metals) and no surface tensions. The values in a vacuum are on the same structures. There most ions with two or more negative charges don't bind their last electrons, which only the basis holds in. CCSD(T) is a composite estimate of its basis limit in a vacuum, with ωB97M-V's solvation energy added: Hartree–Fock in quadruple zeta, MP2's correlation extrapolated from triple and quadruple zeta (both by PySCF), and Psi4's DLPNO-CCSD(T) less its local MP2 in triple zeta, with its normal cut-offs, but for a tight one on pairs and looser ones on triples. The bases are jun-cc-pV(n+d)Z for H, B to F and Al to Cl, cc-pwCVnZ for the d block, and aug-cc-pwCVnZ less its highest diffuse shell for the heavier p block, with core potentials from Cu on. The d block's outer cores and the heavier p block's d shells are correlated, and other cores are frozen. On 14 small reactions of ours, the local approximation was 0.014 eV (0.6% of their mean size) from canonical CCSD(T) on average, and at most 0.04 eV (3%), and bound every complex a little too weakly.", "charges_and_bond_orders": "Charges, Wiberg's bond orders (both in intrinsic atomic orbitals) and frontier levels are ωB97M-V's in SMD. Atoms are numbered by their lines in that point's own structure, and angles are in degrees.", "free_energies": "A free energy adds to each method's energy the zero-point and thermal terms of a rigid rotor and harmonic oscillator, with Grimme's free-rotor entropy for soft modes, at 1 mol/L. Each state is the lowest arrangement that was found for it, with no symmetry number or entropy of conformers, so values are for one bond. Changes of conformer and of hydrogen bonds, the moves of protons away from an intermediate's centre or within the reactants' and products' complexes, and a metal's uptake of water are all taken to be fast.", "barriers_and_rates": "The barrier is the largest rise in free energy along the path, from the separate reactants, their complex, or any intermediate that is reached before that rise's top. B3LYP-D4, with estimated thermal terms, judges which minima off the path are so reached. But where such a minimum seemed deep enough to raise the barrier, and its way in lay within about 30 kJ/mol of that top, ωB97M-V at 25 °C settles it for all methods. Every method's barrier is along the path that is lowest by ωB97M-V, which needn't be its own lowest. Rates are Eyring's, with no tunnelling or recrossing. The continuum is that of pure water at 25 °C at every temperature, which is a rough stand-in for a hot or concentrated bath, and its own entropy is counted in the energy. Bringing molecules together costs a gas's entropy here, so a barrier from the separate reactants probably grows too fast with temperature, by roughly 15 kJ/mol in 100 K, and these rates give no reliable activation energy."}, "known_errors": "These calculations missed their check against measurements, in every method. On 31 measured rates of molecules in water, ωB97M-V's barriers are 13 kJ/mol (17%) off on average, which is over a hundredfold in rate. It orders 49 of 53 clearly different pairs of molecules' rates rightly, but its differences are about as far off as the measured ones are large. Against 19 etch rates of Si, Ge and their compounds, each taken as one site's barrier, it's 27 kJ/mol (30%) off, and orders only 16 of 21 clear pairs rightly, so it doesn't predict selectivities. Its 22 activation energies are 30 kJ/mol (51%) too low on average. No molecule tested an oxidation, fluoride's attack on Si, or any bond of Si or Ge but Si–O, and nothing tested HfO₂, ZrO₂, a low-k film or any III–V compound but AlN. For four reactions of fluoroborates, ωB97M-V's barriers are 16 kJ/mol (17%) off on average. In our own tests, three new searches in place of the one, with an earlier and less thorough way of following them up, moved 102 barriers by 4 kJ/mol (6%) on average, 13 of them by over 10, and by at most 26. Converging and vibrating the structures again in a triple-zeta basis on every atom moved 21 smaller cases' barriers by 1.2 kJ/mol (1.4%) on average, and by at most 4. The forces leave out the grid's response. Adding it, on a finer grid, moved 34 structures' free energies by 0.3 kJ/mol on average (0.4% of a typical barrier), and by at most 3.", "separate_reactants": {"about": "The zero of every level is the cluster alone at 1 mol/L, and the etchant together with its waters at 1 mol/L, each in the continuum.", "cluster": {"centre": "B6", "centre's_charge": 1.18, "centre's_neighbours": [{"atoms": "B6–O5", "group": "O(Si), which leaves", "length_ang": 1.337, "bond_order": 1.03, "charge": -0.87, "hydrogen_bonds_accepted": 0}, {"atoms": "B6–F7", "group": "F", "length_ang": 1.334, "bond_order": 0.87, "charge": -0.44, "hydrogen_bonds_accepted": 0, "angle_from_the_leaving_atom": 121}, {"atoms": "B6–F8", "group": "F", "length_ang": 1.338, "bond_order": 0.86, "charge": -0.44, "hydrogen_bonds_accepted": 0, "angle_from_the_leaving_atom": 123}], "highest_filled_eV": -11.896, "lowest_empty_eV": 0.485}, "etchant_with_its_waters": {"molecules": "HF + 3 H₂O", "highest_filled_eV": -11.694}}, "mechanism": "associative: the centre takes a new group, and the bond breaks afterwards", "lowest_path_found": [{"point": "the reactants' complex", "molecules": "BSiH₃O₄F₂ + HF + 3 H₂O", "free_energy_at_25_C_kJ_per_mol": {"ωB97M-V": 12.3, "PBE0-D3(BJ)": 13.6, "r²SCAN-D4": 7.9, "LC-ωPBE-D3(BJ)": 17.2, "CCSD(T)": 15.4, "ωB97M-V in C-PCM": 14.2}, "energy_without_thermal_terms_by_ωB97M-V_kJ_per_mol": -44.4, "centre": "B6", "centre's_charge": 1.12, "centre's_neighbours": [{"atoms": "B6–O5", "group": "O(Si), which leaves", "length_ang": 1.343, "bond_order": 1.01, "charge": -0.88, "hydrogen_bonds_accepted": 0}, {"atoms": "B6–F7", "group": "F", "length_ang": 1.341, "bond_order": 0.84, "charge": -0.45, "hydrogen_bonds_accepted": 0, "angle_from_the_leaving_atom": 120}, {"atoms": "B6–F8", "group": "F", "length_ang": 1.346, "bond_order": 0.84, "charge": -0.45, "hydrogen_bonds_accepted": 0, "angle_from_the_leaving_atom": 122}]}, {"point": "saddle 1", "what": "Between the two ends of its descents, B6–F9 forms and H16 moves from F9 to O12.", "unstable_mode_per_cm": "95i", "that_mode_mostly_changes": ["B6–F9", "O12–H16"], "free_energy_at_25_C_kJ_per_mol": {"ωB97M-V": 11.2, "PBE0-D3(BJ)": 12.0, "r²SCAN-D4": 4.6, "LC-ωPBE-D3(BJ)": 14.9, "CCSD(T)": 17.3, "ωB97M-V in C-PCM": 16.3}, "energy_without_thermal_terms_by_ωB97M-V_kJ_per_mol": -42.4, "note": "By ωB97M-V, with the thermal terms, it lies under a neighbouring minimum, and so is no barrier from that side.", "centre": "B6", "centre's_charge": 1.11, "centre's_neighbours": [{"atoms": "B6–O5", "group": "O(Si), which leaves", "length_ang": 1.344, "bond_order": 1.0, "charge": -0.88, "hydrogen_bonds_accepted": 0}, {"atoms": "B6–F7", "group": "F", "length_ang": 1.345, "bond_order": 0.84, "charge": -0.45, "hydrogen_bonds_accepted": 0, "angle_from_the_leaving_atom": 123}, {"atoms": "B6–F8", "group": "F", "length_ang": 1.344, "bond_order": 0.84, "charge": -0.45, "hydrogen_bonds_accepted": 0, "angle_from_the_leaving_atom": 119}, {"atoms": "B6–F9", "group": "FH", "length_ang": 2.216, "bond_order": 0.15, "charge": -0.53, "hydrogen_bonds_accepted": 1, "angle_from_the_leaving_atom": 98}], "other_changing_bonds": [{"atoms": "F9–H16", "length_ang": 1.097, "bond_order": 0.45}, {"atoms": "O12–H16", "length_ang": 1.26, "bond_order": 0.37}], "other_imaginary_modes_counted_as_real_per_cm": ["18i"]}, {"point": "intermediate 1", "what": "an adduct", "molecules": "BSiH₃O₄F₃⁻ + H₃O⁺ + 2 H₂O", "free_energy_at_25_C_kJ_per_mol": {"ωB97M-V": -45.7, "PBE0-D3(BJ)": -47.5, "r²SCAN-D4": -51.8, "LC-ωPBE-D3(BJ)": -47.7, "CCSD(T)": -39.0, "ωB97M-V in C-PCM": -37.7}, "energy_without_thermal_terms_by_ωB97M-V_kJ_per_mol": -112.1, "centre": "B6", "centre's_charge": 1.07, "centre's_neighbours": [{"atoms": "B6–O5", "group": "O(Si), which leaves", "length_ang": 1.434, "bond_order": 0.79, "charge": -0.92, "hydrogen_bonds_accepted": 0}, {"atoms": "B6–F7", "group": "F", "length_ang": 1.413, "bond_order": 0.71, "charge": -0.52, "hydrogen_bonds_accepted": 0, "angle_from_the_leaving_atom": 112}, {"atoms": "B6–F8", "group": "F", "length_ang": 1.409, "bond_order": 0.72, "charge": -0.52, "hydrogen_bonds_accepted": 0, "angle_from_the_leaving_atom": 111}, {"atoms": "B6–F9", "group": "F", "length_ang": 1.45, "bond_order": 0.65, "charge": -0.5, "hydrogen_bonds_accepted": 1, "angle_from_the_leaving_atom": 109}], "imaginary_modes_counted_as_real_per_cm": ["8i"]}, {"point": "held point 1", "what": "No lower saddle was found for this part, in which B6–O5 breaks and H20 moves from O11 to O5. In its place this is the structure relaxed with O5–B6 held apart, from which DFT falls to the bonded side when it's let go.", "force_left_on_that_bond_eV_per_ang": 0.15, "free_energy_at_25_C_kJ_per_mol": {"ωB97M-V": 37.8, "PBE0-D3(BJ)": 42.1, "r²SCAN-D4": 37.4, "LC-ωPBE-D3(BJ)": 45.3, "CCSD(T)": 35.2, "ωB97M-V in C-PCM": 43.2}, "energy_without_thermal_terms_by_ωB97M-V_kJ_per_mol": -17.1, "centre": "B6", "centre's_charge": 1.25, "centre's_neighbours": [{"atoms": "B6–O5", "group": "OH(Si), which leaves", "length_ang": 3.095, "bond_order": 0.03, "charge": -0.93, "hydrogen_bonds_accepted": 0}, {"atoms": "B6–F7", "group": "F", "length_ang": 1.319, "bond_order": 0.89, "charge": -0.43, "hydrogen_bonds_accepted": 0, "angle_from_the_leaving_atom": 93}, {"atoms": "B6–F8", "group": "F", "length_ang": 1.319, "bond_order": 0.89, "charge": -0.43, "hydrogen_bonds_accepted": 0, "angle_from_the_leaving_atom": 91}, {"atoms": "B6–F9", "group": "F", "length_ang": 1.32, "bond_order": 0.89, "charge": -0.43, "hydrogen_bonds_accepted": 0, "angle_from_the_leaving_atom": 88}]}, {"point": "the products' complex", "molecules": "SiH₄O₄ + BH₂OF₃ + 2 H₂O", "free_energy_at_25_C_kJ_per_mol": {"ωB97M-V": -42.1, "PBE0-D3(BJ)": -42.8, "r²SCAN-D4": -45.8, "LC-ωPBE-D3(BJ)": -43.2, "CCSD(T)": -40.0, "ωB97M-V in C-PCM": -36.7}, "energy_without_thermal_terms_by_ωB97M-V_kJ_per_mol": -106.4, "centre": "B6", "centre's_charge": 1.11, "centre's_neighbours": [{"atoms": "B6–O5", "group": "OH(Si), which leaves", "length_ang": 3.461, "bond_order": 0, "charge": -0.87, "hydrogen_bonds_accepted": 1}, {"atoms": "B6–F7", "group": "F", "length_ang": 1.392, "bond_order": 0.75, "charge": -0.51, "hydrogen_bonds_accepted": 0}, {"atoms": "B6–F8", "group": "F", "length_ang": 1.391, "bond_order": 0.75, "charge": -0.51, "hydrogen_bonds_accepted": 0}, {"atoms": "B6–F9", "group": "F", "length_ang": 1.419, "bond_order": 0.7, "charge": -0.5, "hydrogen_bonds_accepted": 1}, {"atoms": "B6–O10", "group": "OH₂", "length_ang": 1.504, "bond_order": 0.64, "charge": -0.63, "hydrogen_bonds_accepted": 0}]}], "barrier": {"at_25_C_kJ_per_mol": {"ωB97M-V": 83.4, "PBE0-D3(BJ)": 89.6, "r²SCAN-D4": 89.2, "LC-ωPBE-D3(BJ)": 93.1, "CCSD(T)": 74.2, "ωB97M-V in C-PCM": 80.9}, "range_over_the_methods_kJ_per_mol": 18.9, "that_range_as_percent_of_ωB97M-V's_barrier": 23, "by_ωB97M-V_it_runs": "from intermediate 1 to held point 1", "its_parts_by_ωB97M-V_kJ_per_mol": {"energy_in_a_vacuum": 80.5, "the_continuum": 14.4, "zero_point_energy": -5.8, "thermal_enthalpy": 4.5, "minus_T_times_entropy": -10.1}, "the_same_rise_by_the_structures'_B3LYP-D4_kJ_per_mol": 96.3}, "rates": [{"celsius": 25, "barrier_by_ωB97M-V_kJ_per_mol": 83.4, "log10_of_the_rate_per_second_with_1_mol_per_L_of_etchant": {"ωB97M-V": -1.8, "PBE0-D3(BJ)": -2.9, "r²SCAN-D4": -2.8, "LC-ωPBE-D3(BJ)": -3.5, "CCSD(T)": -0.2, "ωB97M-V in C-PCM": -1.4}, "log10_of_the_dilute_rate_constant_from_the_separate_reactants_by_ωB97M-V_L_per_mol_s": 6.2}, {"celsius": 80, "barrier_by_ωB97M-V_kJ_per_mol": 82.0, "log10_of_the_rate_per_second_with_1_mol_per_L_of_etchant": {"ωB97M-V": 0.7, "PBE0-D3(BJ)": -0.2, "r²SCAN-D4": -0.1, "LC-ωPBE-D3(BJ)": -0.7, "CCSD(T)": 2.1, "ωB97M-V in C-PCM": 1.1}}], "net_reaction": {"about": "That bond's reaction with the neutral reagent, between separate molecules in the continuum with no explicit water, each at 1 mol/L but for water, which is pure. Against eight measured equilibria, ωB97M-V's net reactions are 28 kJ/mol (109%) too favourable for the four in which HF replaces a borate's OH, and 6 (47%) off on average for the rest. Against the NBS tables (Wagman et al., J. Phys. Chem. Ref. Data 11, Suppl. 2, 1982), ωB97M-V in SMD hydrates a lone HF 14 kJ/mol (43%) too weakly, and a water 4 kJ/mol (16%) too strongly, which by itself makes the side with HF too high.", "smiles": "F + O[Si](O)(O)OB(F)F >> FB(F)F + O[Si](O)(O)O", "free_energy_at_25_C_kJ_per_mol": {"ωB97M-V": -12.2, "PBE0-D3(BJ)": -12.0, "r²SCAN-D4": -15.0, "LC-ωPBE-D3(BJ)": -10.8, "CCSD(T)": -12.9, "ωB97M-V in C-PCM": -6.5}, "energy_without_thermal_terms_by_ωB97M-V_kJ_per_mol": -4.2}, "other_saddles_or_held_points": {"about": "These are the structures' own B3LYP-D4 energies, with no thermal terms, above the reactants' complex. None is on the paths above.", "list": [{"between": ["the products' complex", "an adduct"], "is_a_saddle": false, "energy_kJ_per_mol": 38.9, "changing_bonds_ang": ["O–B 3.10"]}]}, "starts_in_the_search": 8618, "doubts": ["Some of these results are doubtful; see the notes after them."], "series": ["B–OSi(OH)₃, with OH or F on the centre, in which what changes is the number of F groups on the centre", "BF₂–OSi(OH)₃ with each etchant"], "structures_ang": {"the separate cluster": ["O -1.781 0.660 1.053", "Si -0.411 -0.077 0.591", "O 0.725 0.113 1.736", "O -0.546 -1.670 0.285", "O -0.028 0.740 -0.793", "B 0.957 0.749 -1.697", "F 0.916 1.581 -2.739", "F 2.023 -0.056 -1.617", "H -2.229 0.372 1.863", "H 1.533 -0.423 1.716", "H -1.158 -1.988 -0.396"], "the reactants' complex": ["O 0.246 0.712 -1.876", "Si -1.288 0.793 -1.357", "O -1.507 1.817 -0.114", "O -2.165 1.274 -2.641", "O -1.840 -0.711 -0.940", "B -1.691 -1.581 0.073", "F -2.440 -2.693 0.114", "F -1.029 -1.263 1.200", "F 0.087 -2.726 -0.739", "O 2.044 0.698 0.143", "O 2.167 -1.978 0.215", "O 0.254 1.697 1.963", "H 0.970 0.730 -1.199", "H -0.910 1.780 0.674", "H -3.129 1.174 -2.622", "H 0.008 1.093 2.683", "H 2.171 -0.982 0.246", "H 2.866 1.210 0.084", "H 0.972 -2.408 -0.323", "H 2.248 -2.274 1.136", "H 0.444 2.545 2.395", "H 1.520 1.093 0.882"], "saddle 1": ["O 1.692 2.560 -1.409", "Si 1.229 1.111 -0.814", "O 0.462 0.312 -1.998", "O 2.546 0.321 -0.295", "O 0.140 1.345 0.404", "B -0.041 1.163 1.723", "F 0.983 1.023 2.583", "F -1.237 1.440 2.272", "F -0.409 -1.022 1.695", "O -2.248 0.170 -1.811", "O 2.026 -1.998 0.947", "O -2.173 -1.568 0.231", "H 2.265 3.129 -0.873", "H -0.526 0.282 -1.989", "H 2.424 -0.556 0.163", "H -1.219 -1.279 1.002", "H -2.726 -0.145 -2.597", "H -2.666 1.016 -1.578", "H 1.144 -1.768 1.310", "H 2.586 -2.155 1.723", "H -2.221 -0.931 -0.536", "H -2.031 -2.449 -0.153"], "intermediate 1": ["O 0.678 -1.769 -0.709", "Si -0.640 -1.448 0.224", "O -1.772 -0.795 -0.773", "O -1.091 -2.895 0.838", "O -0.412 -0.316 1.335", "B 0.598 0.028 2.294", "F 1.680 -0.881 2.286", "F 0.061 0.105 3.594", "F 1.131 1.339 1.974", "O 1.945 0.378 -1.875", "O -1.650 1.928 -1.106", "O 0.801 2.179 -0.507", "H 1.347 -2.383 -0.369", "H -2.105 -1.315 -1.520", "H -1.755 -2.924 1.544", "H -1.810 0.959 -1.004", "H 1.283 1.467 -1.096", "H 1.726 0.430 -2.819", "H 1.523 -0.453 -1.549", "H -2.245 2.361 -0.474", "H 0.920 1.895 0.437", "H -0.214 2.114 -0.725"], "held point 1": ["O 0.693 1.283 -1.764", "Si -0.836 0.750 -1.509", "O -1.503 1.442 -0.188", "O -1.807 1.247 -2.729", "O -0.858 -0.885 -1.438", "B -1.683 -1.901 1.367", "F -2.778 -1.166 1.379", "F -0.565 -1.430 1.885", "F -1.716 -3.123 0.870", "O 2.159 0.487 0.427", "O 1.437 -1.999 -0.565", "O 0.161 1.563 2.002", "H 1.350 1.067 -1.059", "H -0.953 1.498 0.629", "H -1.759 0.779 -3.575", "H -0.137 1.050 2.770", "H 1.821 -1.190 -0.154", "H 3.055 0.787 0.641", "H 2.053 -2.235 -1.275", "H -0.018 -1.348 -1.173", "H 0.315 2.460 2.340", "H 1.567 0.863 1.119"], "the products' complex": ["O 0.553 -1.569 -0.634", "Si -1.007 -1.686 -0.180", "O -1.863 -2.840 -0.955", "O -1.078 -1.995 1.412", "O -1.682 -0.241 -0.616", "B 0.633 1.749 -2.247", "F -0.336 1.925 -3.230", "F 1.591 2.756 -2.269", "F 1.256 0.485 -2.414", "O -0.050 1.793 -0.908", "O 1.468 1.582 1.093", "O 0.405 -0.244 2.875", "H 0.815 -0.947 -1.339", "H -1.780 -3.764 -0.677", "H -0.547 -1.405 2.004", "H -2.635 -0.093 -0.511", "H -0.756 1.085 -0.798", "H 0.592 1.709 -0.085", "H 1.103 0.919 1.731", "H 2.332 1.232 0.825", "H 1.114 -0.675 3.380", "H -0.127 0.222 3.541"]}, "notes_on_the_results": {"doubts": ["The highest point of the climb is held point 1, and no saddle, so the barrier is only a rough one."]}, "run_times": ["search by a learned potential (OrbMol-v2) plus a model of solvation, 5 runs (11 to 22 atoms): 91 to 988 s each on 16 vCPUs (AMD EPYC, Intel Xeon).", "convergence of saddles, with the descents to their ends, by B3LYP-D4 in C-PCM water, in PySCF, 4 runs (22 atoms): 380 to 694 s each on 8 vCPUs (AMD EPYC).", "relaxation of the lowest candidates by B3LYP-D4 in C-PCM water, in PySCF, 4 runs (22 atoms): 278 to 372 s each on 8 vCPUs (AMD EPYC, Intel Xeon).", "vibrations by B3LYP-D4 in C-PCM water, in PySCF, 6 runs (22 atoms): 434 to 622 s each on 16 vCPUs (AMD EPYC).", "def2-TZVPD single points in PySCF, in four functionals in SMD water, and in ωB97M-V also in C-PCM and a vacuum, 12 runs (2 to 22 atoms): 11 to 929 s each on 4 vCPUs (AMD EPYC, Intel Xeon).", "relaxation of the lowest candidates by B3LYP-D4 in C-PCM water, in PySCF, 9 runs (2 to 11 atoms): 12 to 232 s each on 4 vCPUs (AMD EPYC, Intel Xeon).", "vibrations by B3LYP-D4 in C-PCM water, in PySCF, 6 runs (2 to 11 atoms): 7 to 215 s each on 4 vCPUs (AMD EPYC, Intel Xeon).", "search by a learned potential (OrbMol-v2) plus a model of solvation, 3 runs (2 to 9 atoms): 11 to 208 s each on 4 vCPUs (AMD EPYC)."]}